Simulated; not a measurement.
{"formula": "Ba3Al2Si4", "space_group": "C2/m", "property": "orbital make-up of the electronic states", "method": {"name": "r²SCAN, with Löwdin's projections of the states", "program": "our DFT code", "known_error": "In our tests on 61 crystals, our DFT code and VASP agreed within 0.05 eV on a centre and 1 point on a share nine times in ten, but another choice of orbitals often changes a share by 10 to 60% of itself, and typically moves a centre by 0.1 eV, or by 0.3 for an early metal's d and 0.7 for a metal's p."}, "notes": ["Our DFT code projects the states on free atoms' orbitals, made orthogonal by Löwdin's method, and our own script averages over energy, so counts and shares are approximate.", "A shell's centre is the mean energy of the middle 80% of its filled states, over all its element's atoms, and its marks are the means around their 10% and 90% points. Its count includes its share of the bonds, so a formally empty shell has one too.", "Energies are from the Fermi level, and states are counted down to −17 eV. A shell may have gaps between its marks, so its centre is a mean and needn't be a level. Weight in a distant band can pull a mark far out, and the centre too.", "Densities of states are of both spins, and are converged to about 5%, except beside narrow peaks and in dips. Those at the Fermi level are averaged over about 0.1 eV, so beside a steep edge they take in its tail.", "The rest of the states lies in shells that aren't named, such as most elements' outer s, or in no orbital, as between the atoms. Most metals' empty p shells aren't projected on, so their neighbours' counts and shares take in part of that weight.", "The empty d shell of Ba is projected on for the shares, and not for the counts.", "The d shell of Ba is wide enough to take in part of the neighbours' states, so its weight at the Fermi level can be too high.", "These states are calculated without spin–orbit coupling, which would split Ba 5p."], "values": {"filled_shells": {"Ba 5p": {"electrons_per_atom": 6.0, "centre_eV": -13.78, "lower_mark_eV": -14.1, "upper_mark_eV": -13.0}, "Al 3p": {"electrons_per_atom": 2.6, "centre_eV": -3.21, "lower_mark_eV": -9.6, "upper_mark_eV": -0.5}, "Si 3p": {"electrons_per_atom": 3.4, "centre_eV": -3.09, "lower_mark_eV": -7.2, "upper_mark_eV": -1.0}}, "states_at_the_fermi_level_per_eV_per_atom": 0.4, "mean_states_per_eV_per_atom_in_ranges_from_the_fermi_level": {"−1.5 to 0 eV": 0.36, "−0.3 to 0 eV": 0.43, "0 to 0.3 eV": 0.41, "0 to 1.5 eV": 0.48}, "shares_at_the_fermi_level_percent": {"Ba 5d": 52, "Si 3p": 18, "Al 3p": 17, "the rest": 13}, "states_at_the_fermi_level_per_eV_per_atom_of_its_element": {"Ba 5d": 0.63, "Al 3p": 0.3, "Si 3p": 0.17}}, "structure": {"cell": {"a": 12.668, "b": 4.261, "c": 8.945, "beta": 89.94}, "sites": [["Ba", "2a", 0, 0, 0], ["Ba", "4i", 0.3345, 0, 0.3288], ["Al", "4i", 0.3893, 0, 0.7215], ["Si", "4i", 0.0574, 0, 0.3938], ["Si", "4i", 0.2813, 0, 0.9518]], "relaxed_in": "r²SCAN", "starting_structure": "a calculated one from the Alexandria database"}, "ground_state": {"method": "r²SCAN", "program": "our DFT code", "energy_above_hull_meV_per_atom": 13, "magnetic_order": "none"}, "notes_on_the_results": {"notes": ["Within 1.5 eV of the Fermi level the density of states, per eV and atom and averaged over about 0.1 eV, is highest (0.56) at +1.20 eV. Within 1.5 eV of the Fermi level it is lowest (0.22) at −1.25 eV."]}, "run_times": {"this_property": ["Our DFT code, r²SCAN single point with density of states, 2 runs (9 atoms, 324 k-points, 2,048-point k-mesh for the density of states): 38 to 44 s each on 16 vCPUs (AMD EPYC).", "Of these, the runs added for the analysis of the shells (methods run: r²SCAN) used 12 vCPU-minutes.", "Of these, the runs added for the analysis of the Fermi level (methods run: r²SCAN) used 10 vCPU-minutes.", "A calculation may also rest on runs that weren't added for it."]}}